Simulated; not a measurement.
{"subject": "A step of wet etching: the Si–O bond of Si(CH₃)–O at a corner of the cage Si₄O₆, whose other corners bear H, attacked in water by water, with 3 further water molecules", "context": "The cluster is a free molecule that stands for one site of a low-k organosilicate, with no lattice to hold it. The etchant is met in rinses and every aqueous bath. Clusters and etchants are crossed systematically, so this needn't be a workable etch, and one step's rate isn't a film's etch rate.", "cluster_smiles": "C[Si:1]12O[SiH]3O[SiH](O[SiH](O3)[O:2]1)O2", "etchant_smiles": "[OH2:3]", "numbered_atoms": "1 is the centre, 2 leaves it, and 3 or an atom like it attacks. Protons on N, O, S and halogens are free to move, so the names are of the starting forms.", "total_charge": 0, "method": {"search": "A learned potential (OrbMol-v2), with a correction for the solvent that we fitted to DFT, searched at random for the complexes, intermediates and saddles, with protons passing directly or by way of the other molecules. It kept only paths on which the named etchant breaks the named bond, though a water may bind the centre too, and which leave the cluster's other bonds whole. So an attack by another of the molecules, on another bond or on a capping group may be faster. Most of that search ran on a quicker network that we taught to copy the potential, which then refined the lowest. All structures are closed shells, so no path by way of radicals, or of the solid's own electrons and holes, was searched.", "structures_and_vibrations": "B3LYP-D4 in PySCF, in a C-PCM continuum of water with SMD's radii (but at least 2 Å for metals), then converged the lowest candidates, followed each saddle downhill to both its ends by relaxations in short steps, and gave the vibrations, by differences of its forces. Its basis is def2-SVP on H to F, and def2-TZVP on heavier atoms without the main groups' f functions, with diffuse functions on N, chalcogens and halogens. Every structure, vibration and energy here is from DFT or beyond. ", "energies": "Final energies are single points by PySCF, in the def2-TZVPD basis with density fitting, in SMD's continuum of water at 25 °C, with SMD18's radii for Br and I and at least 2 Å for each metal. Elements past Kr have def2's scalar-relativistic core potentials, and there is no other relativity, no spin–orbit coupling and no counterpoise correction. The second continuum is C-PCM, with 1.2 times the van der Waals radii (1.32 Å for H, and at least 2.4 Å for metals) and no surface tensions. The values in a vacuum are on the same structures. There most ions with two or more negative charges don't bind their last electrons, which only the basis holds in. CCSD(T) is a composite estimate of its basis limit in a vacuum, with ωB97M-V's solvation energy added: Hartree–Fock in quadruple zeta, MP2's correlation extrapolated from triple and quadruple zeta (both by PySCF), and Psi4's DLPNO-CCSD(T) less its local MP2 in triple zeta, with its normal cut-offs, but for a tight one on pairs and looser ones on triples. The bases are jun-cc-pV(n+d)Z for H, B to F and Al to Cl, cc-pwCVnZ for the d block, and aug-cc-pwCVnZ less its highest diffuse shell for the heavier p block, with core potentials from Cu on. The d block's outer cores and the heavier p block's d shells are correlated, and other cores are frozen. On 14 small reactions of ours, the local approximation was 0.014 eV (0.6% of their mean size) from canonical CCSD(T) on average, and at most 0.04 eV (3%), and bound every complex a little too weakly.", "charges_and_bond_orders": "Charges, Wiberg's bond orders (both in intrinsic atomic orbitals) and frontier levels are ωB97M-V's in SMD. Atoms are numbered by their lines in that point's own structure, and angles are in degrees.", "free_energies": "A free energy adds to each method's energy the zero-point and thermal terms of a rigid rotor and harmonic oscillator, with Grimme's free-rotor entropy for soft modes, at 1 mol/L. Each state is the lowest arrangement that was found for it, with no symmetry number or entropy of conformers, so values are for one bond. Changes of conformer and of hydrogen bonds, the moves of protons away from an intermediate's centre or within the reactants' and products' complexes, and a metal's uptake of water are all taken to be fast.", "barriers_and_rates": "The barrier is the largest rise in free energy along the path, from the separate reactants, their complex, or any intermediate that is reached before that rise's top. B3LYP-D4, with estimated thermal terms, judges which minima off the path are so reached. But where such a minimum seemed deep enough to raise the barrier, and its way in lay within about 30 kJ/mol of that top, ωB97M-V at 25 °C settles it for all methods. Every method's barrier is along the path that is lowest by ωB97M-V, which needn't be its own lowest. Rates are Eyring's, with no tunnelling or recrossing. The continuum is that of pure water at 25 °C at every temperature, which is a rough stand-in for a hot or concentrated bath, and its own entropy is counted in the energy. Bringing molecules together costs a gas's entropy here, so a barrier from the separate reactants probably grows too fast with temperature, by roughly 15 kJ/mol in 100 K, and these rates give no reliable activation energy."}, "known_errors": "These calculations missed their check against measurements, in every method. On 31 measured rates of molecules in water, ωB97M-V's barriers are 13 kJ/mol (17%) off on average, which is over a hundredfold in rate. It orders 49 of 53 clearly different pairs of molecules' rates rightly, but its differences are about as far off as the measured ones are large. Against 19 etch rates of Si, Ge and their compounds, each taken as one site's barrier, it's 27 kJ/mol (30%) off, and orders only 16 of 21 clear pairs rightly, so it doesn't predict selectivities. Its 22 activation energies are 30 kJ/mol (51%) too low on average. No molecule tested an oxidation, fluoride's attack on Si, or any bond of Si or Ge but Si–O, and nothing tested HfO₂, ZrO₂, a low-k film or any III–V compound but AlN. For Si–O bonds, ωB97M-V's barriers are 13 kJ/mol (19%) too high on average for four methylsiloxanes with H₃O⁺ and OH⁻, but 30 (30%) too low against six etch rates of silica. In our own tests, three new searches in place of the one, with an earlier and less thorough way of following them up, moved 102 barriers by 4 kJ/mol (6%) on average, 13 of them by over 10, and by at most 26. Converging and vibrating the structures again in a triple-zeta basis on every atom moved 21 smaller cases' barriers by 1.2 kJ/mol (1.4%) on average, and by at most 4. The forces leave out the grid's response. Adding it, on a finer grid, moved 34 structures' free energies by 0.3 kJ/mol on average (0.4% of a typical barrier), and by at most 3.", "separate_reactants": {"about": "The zero of every level is the cluster alone at 1 mol/L, and the etchant together with its waters at 13.8 mol/L, which is pure water's 55.3 shared among such clusters, each in the continuum.", "cluster": {"centre": "Si2", "centre's_charge": 1.81, "centre's_neighbours": [{"atoms": "Si2–O10", "group": "O(Si), which leaves", "length_ang": 1.669, "bond_order": 0.7, "charge": -1.01, "hydrogen_bonds_accepted": 0}, {"atoms": "Si2–C1", "group": "CH₃", "length_ang": 1.817, "bond_order": 0.87, "charge": -0.92, "angle_from_the_leaving_atom": 115}, {"atoms": "Si2–O3", "group": "O(Si)", "length_ang": 1.669, "bond_order": 0.7, "charge": -1.01, "hydrogen_bonds_accepted": 0, "angle_from_the_leaving_atom": 104}, {"atoms": "Si2–O11", "group": "O(Si)", "length_ang": 1.669, "bond_order": 0.7, "charge": -1.01, "hydrogen_bonds_accepted": 0, "angle_from_the_leaving_atom": 104}], "highest_filled_eV": -11.878, "lowest_empty_eV": 0.88}, "etchant_with_its_waters": {"molecules": "4 H₂O", "highest_filled_eV": -11.552}}, "mechanism": "direct: no adduct of the new group was found to lie on the path", "lowest_path_found": [{"point": "the reactants' complex", "molecules": "Si₄CH₆O₆ + 4 H₂O", "free_energy_at_25_C_kJ_per_mol": {"ωB97M-V": 26.5, "PBE0-D3(BJ)": 23.1, "r²SCAN-D4": 24.1, "LC-ωPBE-D3(BJ)": 25.8, "ωB97M-V in C-PCM": 30.9}, "energy_without_thermal_terms_by_ωB97M-V_kJ_per_mol": -23.8, "centre": "Si2", "centre's_charge": 1.8, "centre's_neighbours": [{"atoms": "Si2–O10", "group": "O(Si), which leaves", "length_ang": 1.671, "bond_order": 0.69, "charge": -1.0, "hydrogen_bonds_accepted": 0}, {"atoms": "Si2–C1", "group": "CH₃", "length_ang": 1.815, "bond_order": 0.88, "charge": -0.92, "angle_from_the_leaving_atom": 115}, {"atoms": "Si2–O3", "group": "O(Si)", "length_ang": 1.674, "bond_order": 0.68, "charge": -1.0, "hydrogen_bonds_accepted": 1, "angle_from_the_leaving_atom": 103}, {"atoms": "Si2–O11", "group": "O(Si)", "length_ang": 1.664, "bond_order": 0.71, "charge": -1.0, "hydrogen_bonds_accepted": 0, "angle_from_the_leaving_atom": 104}]}, {"point": "saddle 1", "what": "Between the two ends of its descents, Si2–O13 forms, Si2–O10 breaks, H22 moves from O12 to O14, H24 moves from O13 to O15, H26 moves from O14 to O10 and H29 moves from O15 to O12.", "unstable_mode_per_cm": "520i", "that_mode_mostly_changes": ["O15–H29", "O12–H29"], "free_energy_at_25_C_kJ_per_mol": {"ωB97M-V": 84.6, "PBE0-D3(BJ)": 79.8, "r²SCAN-D4": 70.0, "LC-ωPBE-D3(BJ)": 81.0, "ωB97M-V in C-PCM": 96.3}, "energy_without_thermal_terms_by_ωB97M-V_kJ_per_mol": 36.6, "centre": "Si2", "centre's_charge": 1.73, "centre's_neighbours": [{"atoms": "Si2–O10", "group": "O(Si), which leaves", "length_ang": 1.953, "bond_order": 0.4, "charge": -1.03, "hydrogen_bonds_accepted": 1}, {"atoms": "Si2–C1", "group": "CH₃", "length_ang": 1.871, "bond_order": 0.82, "charge": -0.89, "angle_from_the_leaving_atom": 86}, {"atoms": "Si2–O3", "group": "O(Si)", "length_ang": 1.72, "bond_order": 0.63, "charge": -1.01, "hydrogen_bonds_accepted": 0, "angle_from_the_leaving_atom": 87}, {"atoms": "Si2–O11", "group": "O(Si)", "length_ang": 1.694, "bond_order": 0.66, "charge": -1.01, "hydrogen_bonds_accepted": 0, "angle_from_the_leaving_atom": 92}, {"atoms": "Si2–O13", "group": "OH", "length_ang": 1.774, "bond_order": 0.55, "charge": -0.88, "hydrogen_bonds_accepted": 1, "angle_from_the_leaving_atom": 172}], "other_changing_bonds": [{"atoms": "O12–H22", "length_ang": 1.02, "bond_order": 0.67}, {"atoms": "O12–H29", "length_ang": 1.181, "bond_order": 0.45}, {"atoms": "O13–H24", "length_ang": 1.562, "bond_order": 0.18}, {"atoms": "O14–H22", "length_ang": 1.581, "bond_order": 0.17}, {"atoms": "O15–H24", "length_ang": 1.026, "bond_order": 0.66}, {"atoms": "O15–H29", "length_ang": 1.24, "bond_order": 0.39}]}, {"point": "the products' complex", "molecules": "Si₄CH₈O₇ + 3 H₂O", "free_energy_at_25_C_kJ_per_mol": {"ωB97M-V": -42.4, "PBE0-D3(BJ)": -50.8, "r²SCAN-D4": -55.2, "LC-ωPBE-D3(BJ)": -43.9, "ωB97M-V in C-PCM": -44.0}, "energy_without_thermal_terms_by_ωB97M-V_kJ_per_mol": -89.1, "centre": "Si2", "centre's_charge": 1.83, "centre's_neighbours": [{"atoms": "Si2–O10", "group": "OH(Si), which leaves", "length_ang": 4.426, "bond_order": 0, "charge": -0.91, "hydrogen_bonds_accepted": 1}, {"atoms": "Si2–C1", "group": "CH₃", "length_ang": 1.832, "bond_order": 0.83, "charge": -0.93}, {"atoms": "Si2–O3", "group": "O(Si)", "length_ang": 1.665, "bond_order": 0.69, "charge": -1.01, "hydrogen_bonds_accepted": 0}, {"atoms": "Si2–O11", "group": "O(Si)", "length_ang": 1.662, "bond_order": 0.7, "charge": -1.01, "hydrogen_bonds_accepted": 0}, {"atoms": "Si2–O12", "group": "OH", "length_ang": 1.633, "bond_order": 0.78, "charge": -0.9, "hydrogen_bonds_accepted": 1}]}], "barrier": {"at_25_C_kJ_per_mol": {"ωB97M-V": 84.6, "PBE0-D3(BJ)": 79.8, "r²SCAN-D4": 70.0, "LC-ωPBE-D3(BJ)": 81.0, "ωB97M-V in C-PCM": 96.3}, "range_over_the_methods_kJ_per_mol": 26.3, "that_range_as_percent_of_ωB97M-V's_barrier": 31, "by_ωB97M-V_it_runs": "from the separate reactants to saddle 1", "its_parts_by_ωB97M-V_kJ_per_mol": {"energy_in_a_vacuum": 73.9, "the_continuum": -37.3, "zero_point_energy": -0.7, "thermal_enthalpy": -2.9, "minus_T_times_entropy": 51.6}, "the_same_rise_by_the_structures'_B3LYP-D4_kJ_per_mol": 80.3}, "rates": [{"celsius": 25, "barrier_by_ωB97M-V_kJ_per_mol": 84.6, "log10_of_the_rate_per_second_in_pure_water": {"ωB97M-V": -2.0, "PBE0-D3(BJ)": -1.2, "r²SCAN-D4": 0.5, "LC-ωPBE-D3(BJ)": -1.4, "ωB97M-V in C-PCM": -4.1}}, {"celsius": 80, "barrier_by_ωB97M-V_kJ_per_mol": 94.8, "log10_of_the_rate_per_second_in_pure_water": {"ωB97M-V": -1.1, "PBE0-D3(BJ)": -0.4, "r²SCAN-D4": 1.0, "LC-ωPBE-D3(BJ)": -0.6, "ωB97M-V in C-PCM": -2.9}}, {"celsius": 160, "barrier_by_ωB97M-V_kJ_per_mol": 109.6, "log10_of_the_rate_per_second_in_pure_water": {"ωB97M-V": -0.3, "PBE0-D3(BJ)": 0.3, "r²SCAN-D4": 1.5, "LC-ωPBE-D3(BJ)": 0.2, "ωB97M-V in C-PCM": -1.7}}], "another_path": {"mechanism": "associative: the centre takes a new group, and the bond breaks afterwards", "points": ["the reactants' complex", {"point": "saddle 2", "what": "Between the two ends of its descents, Si2–O12 forms.", "unstable_mode_per_cm": "77i", "that_mode_mostly_changes": ["Si2–O12"], "free_energy_at_25_C_kJ_per_mol": {"ωB97M-V": 47.3, "PBE0-D3(BJ)": 51.0, "r²SCAN-D4": 48.7, "LC-ωPBE-D3(BJ)": 50.0, "ωB97M-V in C-PCM": 49.0}, "energy_without_thermal_terms_by_ωB97M-V_kJ_per_mol": -0.9, "note": "By ωB97M-V, with the thermal terms, it lies under a neighbouring minimum, and so is no barrier from that side.", "centre": "Si2", "centre's_charge": 1.76, "centre's_neighbours": [{"atoms": "Si2–O10", "group": "O(Si), which leaves", "length_ang": 1.695, "bond_order": 0.65, "charge": -0.99, "hydrogen_bonds_accepted": 1}, {"atoms": "Si2–C1", "group": "CH₃", "length_ang": 1.84, "bond_order": 0.86, "charge": -0.89, "angle_from_the_leaving_atom": 122}, {"atoms": "Si2–O3", "group": "O(Si)", "length_ang": 1.732, "bond_order": 0.61, "charge": -1.02, "hydrogen_bonds_accepted": 0, "angle_from_the_leaving_atom": 97}, {"atoms": "Si2–O11", "group": "O(Si)", "length_ang": 1.681, "bond_order": 0.68, "charge": -1.0, "hydrogen_bonds_accepted": 0, "angle_from_the_leaving_atom": 107}, {"atoms": "Si2–O12", "group": "OH₂", "length_ang": 2.266, "bond_order": 0.22, "charge": -0.75, "hydrogen_bonds_accepted": 0, "angle_from_the_leaving_atom": 83}]}, {"point": "intermediate 1", "what": "an adduct", "molecules": "Si₄CH₈O₇ + 3 H₂O", "free_energy_at_25_C_kJ_per_mol": {"ωB97M-V": 48.5, "PBE0-D3(BJ)": 51.0, "r²SCAN-D4": 48.3, "LC-ωPBE-D3(BJ)": 49.8, "ωB97M-V in C-PCM": 51.3}, "energy_without_thermal_terms_by_ωB97M-V_kJ_per_mol": -2.2, "centre": "Si2", "centre's_charge": 1.75, "centre's_neighbours": [{"atoms": "Si2–O10", "group": "O(Si), which leaves", "length_ang": 1.691, "bond_order": 0.67, "charge": -1.0, "hydrogen_bonds_accepted": 0}, {"atoms": "Si2–C1", "group": "CH₃", "length_ang": 1.849, "bond_order": 0.85, "charge": -0.89, "angle_from_the_leaving_atom": 126}, {"atoms": "Si2–O3", "group": "O(Si)", "length_ang": 1.705, "bond_order": 0.64, "charge": -0.99, "hydrogen_bonds_accepted": 1, "angle_from_the_leaving_atom": 108}, {"atoms": "Si2–O11", "group": "O(Si)", "length_ang": 1.76, "bond_order": 0.58, "charge": -1.03, "hydrogen_bonds_accepted": 0, "angle_from_the_leaving_atom": 95}, {"atoms": "Si2–O13", "group": "OH₂", "length_ang": 2.074, "bond_order": 0.31, "charge": -0.73, "hydrogen_bonds_accepted": 0, "angle_from_the_leaving_atom": 83}]}, {"point": "saddle 3", "what": "Between the two ends of its descents, Si2–O10 breaks and H22 moves from O12 to O15.", "unstable_mode_per_cm": "170i", "that_mode_mostly_changes": ["Si2–O10"], "free_energy_at_25_C_kJ_per_mol": {"ωB97M-V": 93.9, "PBE0-D3(BJ)": 92.2, "r²SCAN-D4": 86.2, "LC-ωPBE-D3(BJ)": 95.0, "ωB97M-V in C-PCM": 107.9}, "energy_without_thermal_terms_by_ωB97M-V_kJ_per_mol": 49.8, "centre": "Si2", "centre's_charge": 1.79, "centre's_neighbours": [{"atoms": "Si2–O10", "group": "O(Si), which leaves", "length_ang": 2.483, "bond_order": 0.18, "charge": -1.12, "hydrogen_bonds_accepted": 0}, {"atoms": "Si2–C1", "group": "CH₃", "length_ang": 1.837, "bond_order": 0.86, "charge": -0.9, "angle_from_the_leaving_atom": 80}, {"atoms": "Si2–O3", "group": "O(Si)", "length_ang": 1.657, "bond_order": 0.71, "charge": -1.0, "hydrogen_bonds_accepted": 0, "angle_from_the_leaving_atom": 84}, {"atoms": "Si2–O11", "group": "O(Si)", "length_ang": 1.655, "bond_order": 0.72, "charge": -1.0, "hydrogen_bonds_accepted": 0, "angle_from_the_leaving_atom": 83}, {"atoms": "Si2–O12", "group": "OH₂", "length_ang": 1.759, "bond_order": 0.53, "charge": -0.73, "hydrogen_bonds_accepted": 0, "angle_from_the_leaving_atom": 176}], "other_changing_bonds": [{"atoms": "O12–H22", "length_ang": 1.048, "bond_order": 0.6}, {"atoms": "O15–H22", "length_ang": 1.461, "bond_order": 0.22}]}, "the products' complex"], "barrier_at_25_C_kJ_per_mol": {"ωB97M-V": 93.9, "PBE0-D3(BJ)": 92.2, "r²SCAN-D4": 86.2, "LC-ωPBE-D3(BJ)": 95.0, "ωB97M-V in C-PCM": 107.9}}, "net_reaction": {"about": "That bond's reaction with the neutral reagent, between separate molecules in the continuum with no explicit water, each at 1 mol/L but for water, which is pure. Against eight measured equilibria, ωB97M-V's net reactions are 28 kJ/mol (109%) too favourable for the four in which HF replaces a borate's OH, and 6 (47%) off on average for the rest.", "smiles": "C[Si]12O[SiH]3O[SiH](O[SiH](O3)O1)O2 + O >> C[Si]1(O)O[SiH]2O[SiH](O)O[SiH](O2)O1", "free_energy_at_25_C_kJ_per_mol": {"ωB97M-V": -39.7, "PBE0-D3(BJ)": -44.0, "r²SCAN-D4": -46.8, "LC-ωPBE-D3(BJ)": -39.4, "CCSD(T)": -42.1, "ωB97M-V in C-PCM": -39.2}, "energy_without_thermal_terms_by_ωB97M-V_kJ_per_mol": -65.3}, "other_saddles_or_held_points": {"about": "These are the structures' own B3LYP-D4 energies, with no thermal terms, above the reactants' complex. None is on the paths above.", "list": [{"between": ["the products' complex", "an adduct"], "is_a_saddle": true, "energy_kJ_per_mol": 60.9, "changing_bonds_ang": ["Si–O 2.09", "O–H 1.71", "O–H 1.05", "O–H 1.50"]}, {"between": ["the reactants' complex", "an adduct"], "is_a_saddle": true, "energy_kJ_per_mol": 67.0, "changing_bonds_ang": ["O–H 1.21", "O–H 1.49", "O–H 1.04", "O–H 1.21"]}]}, "starts_in_the_search": 8780, "series": ["SiR with three bridges to the cage Si₄O₆, in which what changes is the group R on the centre", "Si(CH₃)–O at a corner of the cage Si₄O₆, whose other corners bear H with each etchant"], "structures_ang": {"the separate cluster": ["C -1.206 2.587 0.229", "Si -0.441 0.945 0.084", "O -0.350 0.351 -1.473", "Si 0.327 -1.135 -1.731", "O 1.835 -1.046 -1.043", "Si 1.935 -0.588 0.550", "O 0.963 -1.664 1.360", "Si -0.617 -1.805 0.868", "O -0.523 -2.171 -0.749", "O -1.221 -0.267 0.925", "O 1.133 0.857 0.632", "H -1.220 2.907 1.283", "H -2.241 2.558 -0.146", "H -0.637 3.324 -0.358", "H 0.347 -1.543 -3.128", "H 3.298 -0.538 1.058", "H -1.383 -2.772 1.640"], "the reactants' complex": ["C 2.113 1.090 -2.170", "Si 1.777 0.550 -0.470", "O 0.403 1.224 0.208", "Si -0.023 0.805 1.753", "O 1.319 1.130 2.669", "Si 2.763 0.444 2.218", "O 2.450 -1.186 2.161", "Si 1.205 -1.709 1.202", "O -0.125 -0.856 1.730", "O 1.519 -1.092 -0.302", "O 2.971 0.889 0.639", "O -3.755 0.670 0.085", "O -1.782 1.197 -1.761", "O -2.597 -1.817 0.430", "O -1.173 -1.512 -1.934", "H 1.268 0.823 -2.823", "H 2.255 2.182 -2.202", "H 3.024 0.603 -2.552", "H -1.237 1.452 2.227", "H 3.875 0.797 3.088", "H 1.009 -3.151 1.222", "H -4.628 0.685 -0.333", "H -3.120 0.941 -0.625", "H -1.553 0.250 -1.926", "H -1.083 1.488 -1.147", "H -1.664 -1.714 -1.099", "H -3.095 -0.968 0.351", "H -1.880 -1.612 1.057", "H -0.237 -1.600 -1.695"], "saddle 1": ["C -1.581 -1.097 -1.136", "Si -0.636 0.440 -0.640", "O 0.919 0.671 0.059", "Si 1.278 1.803 1.177", "O 0.506 3.196 0.683", "Si -1.141 3.126 0.457", "O -1.743 2.568 1.896", "Si -1.128 1.100 2.406", "O 0.512 1.384 2.587", "O -1.268 0.071 1.171", "O -1.393 1.955 -0.656", "O 1.983 -2.518 -0.375", "O 0.069 0.569 -2.263", "O 0.324 -2.123 1.585", "O 1.484 -1.575 -2.548", "H -1.624 -1.231 -2.225", "H -2.604 -1.047 -0.736", "H -1.111 -1.990 -0.697", "H 2.711 2.006 1.366", "H -1.705 4.418 0.082", "H -1.733 0.690 3.674", "H 1.302 -2.332 0.362", "H 2.831 -2.148 -0.076", "H 0.923 -0.718 -2.491", "H 0.689 1.308 -2.355", "H -0.304 -1.362 1.471", "H -0.238 -2.903 1.711", "H 0.969 -2.215 -3.066", "H 1.709 -2.043 -1.422"], "saddle 2": ["C 2.422 -0.197 1.046", "Si 1.139 0.018 -0.255", "O 1.791 -0.966 -1.522", "Si 1.056 -1.192 -2.959", "O 0.781 0.333 -3.575", "Si 0.040 1.402 -2.550", "O -1.397 0.662 -2.123", "Si -1.330 -0.880 -1.495", "O -0.471 -1.760 -2.601", "O -0.368 -0.751 -0.162", "O 0.927 1.412 -1.169", "O 0.239 1.384 1.315", "O -0.973 -2.172 2.183", "O -0.285 0.040 3.649", "O -2.101 2.406 0.222", "H 1.967 -0.577 1.972", "H 3.197 -0.900 0.711", "H 2.890 0.771 1.281", "H 1.767 -2.054 -3.895", "H -0.160 2.720 -3.136", "H -2.646 -1.433 -1.207", "H -0.613 1.748 0.978", "H 0.023 0.939 2.172", "H -0.363 -2.920 2.269", "H -0.743 -1.753 1.327", "H -0.567 -0.811 3.231", "H -1.062 0.356 4.134", "H -2.249 1.890 -0.589", "H -2.908 2.284 0.745"], "intermediate 1": ["C 1.812 1.736 0.827", "Si 0.372 0.576 0.832", "O 0.304 -0.835 -0.122", "Si -0.700 -2.080 0.269", "O -0.197 -2.647 1.738", "Si -0.083 -1.501 2.948", "O -1.646 -0.937 3.107", "Si -2.273 -0.207 1.760", "O -2.177 -1.365 0.559", "O -1.206 0.952 1.309", "O 0.776 -0.275 2.319", "O -2.469 0.418 -1.882", "O -0.200 1.577 -0.891", "O 1.562 1.411 -2.920", "O 2.335 -1.063 -2.046", "H 1.451 2.770 0.952", "H 2.341 1.694 -0.137", "H 2.516 1.504 1.636", "H -0.764 -3.113 -0.757", "H 0.431 -2.062 4.192", "H -3.632 0.282 1.953", "H -3.249 0.992 -1.939", "H -2.713 -0.272 -1.240", "H -1.043 1.208 -1.262", "H 0.460 1.554 -1.639", "H 2.300 2.033 -2.836", "H 1.942 0.523 -2.701", "H 2.127 -1.785 -2.658", "H 1.623 -1.088 -1.371"], "saddle 3": ["C -2.761 -0.657 -0.803", "Si -1.099 -0.205 -0.161", "O -0.032 -1.386 0.301", "Si 0.948 -1.366 1.625", "O 1.429 0.230 1.753", "Si 0.220 1.366 1.968", "O -0.620 0.869 3.280", "Si -1.316 -0.677 3.217", "O 0.045 -1.657 2.958", "O -2.261 -0.768 1.959", "O -0.737 1.198 0.638", "O -0.351 0.300 -1.671", "O -0.509 -1.215 -3.743", "O 3.503 1.142 0.088", "O 1.679 1.769 -1.795", "H -3.496 0.090 -0.468", "H -3.072 -1.634 -0.409", "H -2.766 -0.685 -1.902", "H 2.084 -2.269 1.484", "H 0.756 2.717 2.095", "H -1.839 -0.986 4.555", "H 0.505 0.905 -1.695", "H -0.406 -0.282 -2.508", "H 0.354 -1.363 -4.165", "H -1.069 -0.841 -4.443", "H 2.906 0.750 0.759", "H 4.094 0.422 -0.179", "H 1.432 2.690 -1.617", "H 2.378 1.544 -1.120"]}, "run_times": ["search by a learned potential (OrbMol-v2) plus a model of solvation (29 atoms): 1,220 s on 32 vCPUs (AMD EPYC).", "convergence of saddles, with the descents to their ends, by B3LYP-D4 in C-PCM water, in PySCF, 5 runs (29 atoms): 580 to 1,426 s each on 16 vCPUs (AMD EPYC, Intel Xeon).", "relaxation of the lowest candidates by B3LYP-D4 in C-PCM water, in PySCF, 3 runs (29 atoms): 579 to 682 s each on 16 vCPUs (AMD EPYC, Intel Xeon).", "vibrations by B3LYP-D4 in C-PCM water, in PySCF, 6 runs (29 atoms): 604 to 1,034 s each on 32 vCPUs (AMD EPYC, Intel Xeon).", "def2-TZVPD single points in PySCF, in four functionals in SMD water, and in ωB97M-V also in C-PCM and a vacuum, 8 runs (29 atoms): 767 to 1,087 s each on 8 vCPUs (AMD EPYC, Intel Xeon).", "search by a learned potential (OrbMol-v2) plus a model of solvation, 3 runs (12 to 20 atoms): 68 to 287 s each on 16 vCPUs (AMD EPYC).", "relaxation of the lowest candidates by B3LYP-D4 in C-PCM water, in PySCF, 2 runs (17 to 20 atoms): 97 to 283 s each on 8 vCPUs (AMD EPYC).", "vibrations by B3LYP-D4 in C-PCM water, in PySCF, 2 runs (17 to 20 atoms): 527 to 557 s each on 16 vCPUs (AMD EPYC, Intel Xeon).", "relaxation of the lowest candidates by B3LYP-D4 in C-PCM water, in PySCF, 2 runs (3 to 12 atoms): 17 to 133 s each on 4 vCPUs (AMD EPYC).", "vibrations by B3LYP-D4 in C-PCM water, in PySCF, 2 runs (3 to 12 atoms): 7 to 235 s each on 4 vCPUs (AMD EPYC, Intel Xeon).", "search by a learned potential (OrbMol-v2) plus a model of solvation (3 atoms): 10 s on 4 vCPUs (AMD EPYC).", "def2-TZVPD single points in PySCF, in four functionals in SMD water, and in ωB97M-V also in C-PCM and a vacuum, 4 runs (3 to 20 atoms): 18 to 946 s each on 4 vCPUs (AMD EPYC)."]}